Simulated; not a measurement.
{"formula": "AgTa2F12", "space_group": "P-1", "property": "electronic permittivity and Born charges", "method": {"name": "HSE06 perturbation theory, with the ions held, on the structure from r²SCAN+rVV10, in its magnetic order", "program": "dft", "known_error": "In our tests of HSE06 on 15 magnetic insulators, beside four in which it gave no value or didn't finish, the electronic permittivity was typically 6% from the measured one, and no crystal's mean error was much over 10%, except in two compounds of Eu, whose values were 20 and 51% too high, but no tested crystal was made of layers or chains or had a moment on a 4d or 5d metal."}, "notes": ["The indices and the reflectance, at normal incidence, hold well below the gap and above the vibrations, and the polarisability is by Clausius and Mossotti's relation. A single permittivity is a mean over directions, and the single index and the reflectance follow from the mean electronic permittivity. The principal indices are listed lowest first, and the birefringence is their spread.", "Tensors have x along a and y in the plane of a and b, and a Born tensor is that of the atom at its site's listed position, with a row for each direction of the field. An element's sites are numbered in the structure's order.", "The structure's stability wasn't tested in HSE06.", "The values leave out spin–orbit coupling.", "The remaining notes are on the crystal's structure and ground state.", "Without a U, the gap in r²SCAN+rVV10 of a compound with moments on an open d shell can be several times too narrow.", "r²SCAN+rVV10 can choose the wrong magnetic order, or give one to a crystal that really has none."], "caution": "Some of these results are doubtful; see the notes after them.", "structure": {"cell": {"a": 4.975, "b": 5.417, "c": 8.782, "alpha": 76.56, "beta": 88.6, "gamma": 65.64}, "sites": [["Ag", "1a", 0, 0, 0], ["Ta", "2i", 0.2335, 0.5262, 0.7218], ["F", "2i", 0.1669, 0.2461, 0.2743], ["F", "2i", 0.1995, 0.2797, 0.9253], ["F", "2i", 0.1799, 0.2804, 0.6237], ["F", "2i", 0.2893, 0.7417, 0.8663], ["F", "2i", 0.2972, 0.7504, 0.545], ["F", "2i", 0.3525, 0.6907, 0.2242]], "relaxed_in": "r²SCAN+rVV10", "starting_structure": "a measured one from the Crystallography Open Database"}, "values": {"electronic_permittivity": 2.36, "refractive_index": 1.54, "principal_refractive_indices": [1.483, 1.56, 1.568], "birefringence": 0.084, "reflectance_below_the_gap": 0.045, "electronic_polarisability_Å3_per_formula_unit": 15.6, "electronic_permittivity_tensor": [[2.34, 0.04, -0.11], [0.04, 2.44, 0.05], [-0.11, 0.05, 2.32]], "born_charges_e": [{"site": "Ag", "mean": 2.44, "tensor": [[2.28, 0.18, -0.1], [0.1, 2.86, 0.08], [-0.58, 0.07, 2.19]]}, {"site": "Ta", "mean": 5.38, "tensor": [[5.3, -0.02, -0.55], [0.25, 5.36, 0.03], [0.17, 0.17, 5.48]]}, {"site": "F1", "mean": -0.98, "tensor": [[-1.32, 0.56, 0.07], [0.54, -1.04, -0.08], [-0.06, 0.01, -0.59]]}, {"site": "F2", "mean": -1.22, "tensor": [[-1.16, -0.56, 0.75], [-0.56, -1.05, 0.74], [0.55, 0.55, -1.45]]}, {"site": "F3", "mean": -0.98, "tensor": [[-0.79, -0.41, -0.2], [-0.47, -1.23, -0.4], [-0.34, -0.51, -0.92]]}, {"site": "F4", "mean": -1.23, "tensor": [[-0.69, -0.13, -0.12], [-0.22, -1.75, -0.99], [-0.18, -0.86, -1.24]]}, {"site": "F5", "mean": -1.01, "tensor": [[-0.79, -0.21, 0.53], [-0.2, -0.71, 0.34], [0.5, 0.39, -1.53]]}, {"site": "F6", "mean": -1.18, "tensor": [[-1.69, 0.69, -0.42], [0.61, -1.0, 0.32], [-0.34, 0.21, -0.85]]}]}, "ground_state": {"method": "r²SCAN+rVV10", "program": "dft", "energy_above_hull_meV_per_atom": 0, "magnetic_order": "ferromagnetic", "kind_of_order_is_decided_in_this_method": false}, "notes_on_the_results": {"notes": ["Light that passes straight through the layers has indices of 1.522 and 1.567, which differ by 0.045.", "Where the gap without exact exchange is narrow or closed, as it is here, HSE06's electronic permittivity can be far off.", "The remaining notes are on the crystal's structure and ground state.", "Its volume ends 6% smaller than in the measured structure from which it began. The calculation leaves out thermal and zero-point expansion.", "The magnetic order is undecided, since the lowest states are too close to rank with confidence."]}, "run_times": {"this_property": ["HSE06 single point (15 atoms, 48 k-points, spin-polarised): 42 s on 16 vCPUs (AMD EPYC).", "HSE06 DFPT permittivity and Born charges with their ground state (15 atoms, 48 k-points, spin-polarised): 15 min on 32 vCPUs (AMD EPYC).", "Together these used 8.1 vCPU-hours."]}}